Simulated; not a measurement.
{"formula": "Cu2MnGaSe4", "space_group": "I-4", "property": "band gap", "method": {"name": "HSE06, without phonons or spin–orbit coupling", "program": "dft", "known_error": "In our tests HSE06 and r²SCAN disagreed on which magnets are half-metals, as on Co₂MnSi and Co₂FeSi, and we have no test of one spin's gap against measurement."}, "notes": ["HSE06 exaggerates a metal's splitting of the spins, and can make a half-metal of one that really has no such gap, or no moments.", "The calculation keeps the crystal's symmetry, so it could miss a gap that needs orbitals or charges to order, or atoms to pair.", "The remaining notes are on the crystal's structure and ground state.", "Without a U, r²SCAN can turn an insulating sulfide or selenide with moments into a metal, as r²SCAN did GaV₄S₈ in our tests, though most such metals had no gap in HSE06 either.", "r²SCAN can give a metal moments that are too large, or that the real one lacks, and can choose the wrong order."], "caution": "The crystal's structure or ground state is in some doubt; see the notes after the results.", "values": {"band_gap_eV": 0.0, "gap_of_one_spin_eV": 2.52}, "structure": {"cell": {"a": 5.594, "c": 11.277}, "sites": [["Cu", "2a", 0, 0, 0], ["Cu", "2c", 0, 0.5, 0.25], ["Mn", "2b", 0, 0, 0.5], ["Ga", "2d", 0, 0.5, 0.75], ["Se", "8g", 0.2413, 0.2446, 0.1272]], "relaxed_in": "r²SCAN", "starting_structure": "a calculated one from the Materials Project"}, "ground_state": {"method": "r²SCAN", "program": "dft", "energy_above_hull_meV_per_atom": 11, "band_gap_eV": 0.0, "magnetic_order": "ferromagnetic"}, "notes_on_the_results": {"notes": ["It is a half-metal in HSE06: the minority spin has a gap of 2.52 eV, with the Fermi level about 0.4 eV above the gap's lower edge.", "In r²SCAN it is a half-metal too.", "The remaining notes are on the crystal's structure and ground state.", "The Mn ions lie on a symmetry axis and, by a rough count from the net moment, may have their d level partly filled. Uniform strains that split it led to no clearly lower state, but no run started from a Jahn–Teller distortion that alternates from ion to ion. So r²SCAN could have missed a gap that needs such a distortion, or an order of the orbitals or charges."]}, "run_times": {"this_property": ["HSE06 single point with band energies, 2 runs (8 atoms, 75 k-points, bands at 9 k-points, spin-polarised): 4.4 to 6.3 min each on 16 vCPUs (AMD EPYC).", "PBEsol+U single point, 2 runs (8 atoms, 16 k-points, spin-polarised): 11 s each on 4 vCPUs (AMD EPYC).", "PBEsol+U search for the lowest filling of the orbitals (8 atoms, 16 k-points, spin-polarised, light settings): 8 s on 4 vCPUs (AMD EPYC).", "Together these used 2.9 vCPU-hours."]}}